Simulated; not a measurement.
{"series": "Ti through openings in monolayer 1T-PtS₂", "what_changes": "the opening", "about": "These values are gathered from the members' own records, and the series may have further members that aren't given here. A pair of members is compared in the methods that have both. The methods disagree on it if two put it in opposite orders, each by more than any stated margin, and it's otherwise too close to tell if one is within that margin. Signs are counted likewise. A percentage is null where the mean size is within the margin. Agreement between methods doesn't show that they're right.", "quantities": [{"quantity": "the barrier for one neutral atom to pass through, from where it lands on the upper face (0 where it falls into the opening; a low one can hide a deep trap, as it leaves out the energy to get away), in eV", "methods_and_checks": ["Plane-wave PAW DFT in our DFT code, on a neutral, free-standing sheet. r²SCAN+rVV10 (in TaS₂ and NbS₂, rev-vdW-DF2) relaxed the minima and paths, which the learned potential PET-MAD-S 1.6 proposed, and the other functionals are single points at its structures. The barriers are unchecked, as we found no measured one for a metal's passage through a known opening. Against related measurements, mostly on supported sheets or bulk crystals, r²SCAN+rVV10 missed two of our marks. Taking a top under the free atom's energy plus 0.3 eV as passable, it gave 4 of 5 reported outcomes (3 of them inferred with DFT's help), but not the only one that was blocked, Au at bilayer silica. For K on graphene it gave a binding 46% (0.46 eV) stronger, and a height just over 7% lower, than those on graphite, against marks of 25% and 7%. It met our marks on 6 bond lengths in graphene's holes (1.2% off on average; 4 are EXAFS fits of N-doped carbon powders) and on adatoms' sites and magnetism (5 of 6 right, but not Co's site). The search can miss a lower path or minimum. A second one, with other random starts and twice the effort, moved 5 of 58 random cases' barriers by over 0.1 eV: one down by 0.4 eV (53%), and four up by 8 to 14%. Another learned potential led DFT to a barrier over 0.1 eV lower in 2 of 27 (by 4 to 5%), and to such a deeper minimum in 1 of 28 (by 7% of its binding). Cells about twice as large moved 10 barriers by 0.05 eV on average (1.5% of their mean, but 45% of the smallest), and their binding energies by up to 7%, though the cases that depend most on the k-mesh weren't among them. In 4 cases VASP, on the same structures, differed by up to 0.02 eV in the barrier (at most 8%) and up to 0.13 eV in the binding energy (29% of that one)."], "members": [{"member": "no defect", "note": "A trap lies on the path, out of which the atom has to climb about 2.0 eV in r²SCAN+rVV10, more than the barrier from above. The finer k-mesh moved r²SCAN+rVV10's barrier from 0.27 to 0.40 eV, so it probably depends on the cell's size too.", "r²SCAN+rVV10": 0.4, "HSE06+rVV10": 0.57, "rev-vdW-DF2": 0.33, "RPBE": 0.38}, {"member": "one S vacancy in the upper face", "note": "A trap lies on the path, out of which the atom has to climb about 2.8 eV in r²SCAN+rVV10, more than the barrier from above. On the way from below the atom meets a trap, out of which it has to climb about 2.2 eV in r²SCAN+rVV10, more than the barrier from that side. In r²SCAN+rVV10 the cell's moment is 0 μB at the upper landing and 4 at the top, so the barrier assumes that the spin changes freely on the way. The top is a crossing of two electronic states, and not a smooth saddle. Other functionals would put that crossing elsewhere, so their single points there are probably too low.", "r²SCAN+rVV10": 2.29, "HSE06+rVV10": 2.29, "rev-vdW-DF2": 2.2, "RPBE": 2.01}, {"member": "two S vacancies, one in each face and as close as they can be", "note": "A trap lies on the path, out of which the atom has to climb about 2.3 eV in r²SCAN+rVV10, more than the barrier from above. The finer k-mesh moved r²SCAN+rVV10's barrier from 0.49 to 0.34 eV, so it probably depends on the cell's size too. ", "r²SCAN+rVV10": 0.34, "HSE06+rVV10": 0.39, "rev-vdW-DF2": 0.3, "RPBE": 0.26}], "agreement": {"margin": 0.1, "all methods": {"on_each_member's_sign": {"agree": 3, "disagree": 0}, "on_each_pair's_order": {"agree": 2, "disagree": 0, "too_close_to_tell": 1}}, "HSE06+rVV10 against r²SCAN+rVV10": {"on_each_member's_sign": {"agree": 3, "disagree": 0}, "on_each_pair's_order": {"agree": 2, "disagree": 0, "too_close_to_tell": 1}, "mean_difference": 0.0733, "mean_absolute_difference_as_percent_of_the_mean_size": 7.3, "mean_absolute_difference_in_changes_between_members_as_percent_of_their_mean_size": 8.7}, "rev-vdW-DF2 against r²SCAN+rVV10": {"on_each_member's_sign": {"agree": 3, "disagree": 0}, "on_each_pair's_order": {"agree": 2, "disagree": 0, "too_close_to_tell": 1}, "mean_difference": -0.0667, "mean_absolute_difference_as_percent_of_the_mean_size": 6.6, "mean_absolute_difference_in_changes_between_members_as_percent_of_their_mean_size": 2.6}, "RPBE against r²SCAN+rVV10": {"on_each_member's_sign": {"agree": 3, "disagree": 0}, "on_each_pair's_order": {"agree": 2, "disagree": 0, "too_close_to_tell": 1}, "mean_difference": -0.127, "mean_absolute_difference_as_percent_of_the_mean_size": 12.5, "mean_absolute_difference_in_changes_between_members_as_percent_of_their_mean_size": 13.3}}}, {"quantity": "the atom's binding energy in the deepest minimum that was found at the opening with the sheet's atoms in their places, from the free atom (positive where it binds), in eV", "methods_and_checks": ["Plane-wave PAW DFT in our DFT code, on a neutral, free-standing sheet. r²SCAN+rVV10 (in TaS₂ and NbS₂, rev-vdW-DF2) relaxed the minima and paths, which the learned potential PET-MAD-S 1.6 proposed, and the other functionals are single points at its structures. The barriers are unchecked, as we found no measured one for a metal's passage through a known opening. Against related measurements, mostly on supported sheets or bulk crystals, r²SCAN+rVV10 missed two of our marks. Taking a top under the free atom's energy plus 0.3 eV as passable, it gave 4 of 5 reported outcomes (3 of them inferred with DFT's help), but not the only one that was blocked, Au at bilayer silica. For K on graphene it gave a binding 46% (0.46 eV) stronger, and a height just over 7% lower, than those on graphite, against marks of 25% and 7%. It met our marks on 6 bond lengths in graphene's holes (1.2% off on average; 4 are EXAFS fits of N-doped carbon powders) and on adatoms' sites and magnetism (5 of 6 right, but not Co's site). The search can miss a lower path or minimum. A second one, with other random starts and twice the effort, moved 5 of 58 random cases' barriers by over 0.1 eV: one down by 0.4 eV (53%), and four up by 8 to 14%. Another learned potential led DFT to a barrier over 0.1 eV lower in 2 of 27 (by 4 to 5%), and to such a deeper minimum in 1 of 28 (by 7% of its binding). Cells about twice as large moved 10 barriers by 0.05 eV on average (1.5% of their mean, but 45% of the smallest), and their binding energies by up to 7%, though the cases that depend most on the k-mesh weren't among them. In 4 cases VASP, on the same structures, differed by up to 0.02 eV in the barrier (at most 8%) and up to 0.13 eV in the binding energy (29% of that one)."], "members": [{"member": "no defect", "note": "In its deepest minimum the guest has taken the site of one Pt, which it has pushed 1.9 Å away. That minimum still counts, as that atom keeps at least half of its bonds. The finer k-mesh moved r²SCAN+rVV10's barrier from 0.27 to 0.40 eV, so it probably depends on the cell's size too.", "r²SCAN+rVV10": 6.09, "HSE06+rVV10": 5.65, "rev-vdW-DF2": 6.5, "RPBE": 5.87}, {"member": "one S vacancy in the upper face", "note": "In r²SCAN+rVV10 a minimum with an atom of the sheet out of its place lies 1.57 eV deeper. The top is a crossing of two electronic states, and not a smooth saddle. Other functionals would put that crossing elsewhere, so their single points there are probably too low.", "r²SCAN+rVV10": 5.93, "HSE06+rVV10": 5.73, "rev-vdW-DF2": 6.08, "RPBE": 5.2}, {"member": "two S vacancies, one in each face and as close as they can be", "note": "In r²SCAN+rVV10 a minimum with an atom of the sheet out of its place lies 1.84 eV deeper. The finer k-mesh moved r²SCAN+rVV10's barrier from 0.49 to 0.34 eV, so it probably depends on the cell's size too. ", "r²SCAN+rVV10": 6.28, "HSE06+rVV10": 6.0, "rev-vdW-DF2": 6.46, "RPBE": 5.67}], "agreement": {"margin": 0.1, "all methods": {"on_each_member's_sign": {"agree": 3, "disagree": 0}, "on_each_pair's_order": {"agree": 1, "disagree": 1, "too_close_to_tell": 1}}, "HSE06+rVV10 against r²SCAN+rVV10": {"on_each_member's_sign": {"agree": 3, "disagree": 0}, "on_each_pair's_order": {"agree": 2, "disagree": 0, "too_close_to_tell": 1}, "mean_difference": -0.307, "mean_absolute_difference_as_percent_of_the_mean_size": 5.0, "mean_absolute_difference_in_changes_between_members_as_percent_of_their_mean_size": 68.6}, "rev-vdW-DF2 against r²SCAN+rVV10": {"on_each_member's_sign": {"agree": 3, "disagree": 0}, "on_each_pair's_order": {"agree": 2, "disagree": 0, "too_close_to_tell": 1}, "mean_difference": 0.247, "mean_absolute_difference_in_changes_between_members_as_percent_of_their_mean_size": 74.3}, "RPBE against r²SCAN+rVV10": {"on_each_member's_sign": {"agree": 3, "disagree": 0}, "on_each_pair's_order": {"agree": 2, "disagree": 1}, "mean_difference": -0.52, "mean_absolute_difference_as_percent_of_the_mean_size": 8.5, "mean_absolute_difference_in_changes_between_members_as_percent_of_their_mean_size": 145.7}}}]}